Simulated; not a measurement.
{"formula": "BaSr2CdO4", "space_group": "Cmcm", "property": "effective masses", "method": {"name": "r²SCAN without spin–orbit coupling or phonons, as the bare bands' conductivity masses, averaged over each edge's carriers at 300 K", "program": "The DFT code and BoltzTraP2 26.3.1", "known_error": "We have no test on bands as narrow as its holes', whose masses depend strongly on the functional, and whose real carriers often hop as small polarons, while in our tests the electrons' masses of 12 semiconductors were 8% off HSE06's."}, "notes": ["A carrier's mass is the harmonic mean over directions.", "The distance to the next band is the least at one k-point, among the states within 0.1 eV of the edge.", "Coordinates of k are in the reciprocal axes of the conventional cell.", "The remaining notes are on the crystal's structure and ground state.", "The gap in r²SCAN is typically 20 to 30% too narrow, by our tests."], "caution": "Some of these results are doubtful; see the notes after them.", "structure": {"cell": {"a": 3.659, "b": 12.376, "c": 12.606}, "sites": [["Ba", "4c", 0, 0.1165, 0.25], ["Sr", "8f", 0, 0.3712, 0.0405], ["Cd", "4c", 0, 0.851, 0.25], ["O", "4a", 0, 0, 0], ["O", "4c", 0, 0.4507, 0.25], ["O", "8f", 0, 0.2634, 0.6205]], "relaxed_in": "r²SCAN", "starting_structure": "a calculated one from the Alexandria database"}, "values": {"electron_mass_mₑ": 0.46, "electron_masses_by_direction_mₑ": {"along c": 0.42, "along a": 0.46, "along b": 0.5}, "electron_density_of_states_mass_mₑ": 0.45, "effective_density_of_conduction_states_at_300_K_per_cm3": 7.5e+18, "conduction_bottom_at": "Γ", "distance_to_the_next_conduction_band_eV": 0.68, "hole_mass_mₑ": 7.8, "hole_masses_by_direction_mₑ": {"along a": 3.6, "along c": 16, "along b": 23}, "hole_density_of_states_mass_mₑ": 12, "effective_density_of_valence_states_at_300_K_per_cm3": 1.1e+21, "valence_top_at": "zone-boundary point k = (0.5, 0.5, 0)", "distance_to_the_next_valence_band_eV": 0.0}, "ground_state": {"method": "r²SCAN", "program": "dft", "energy_above_hull_meV_per_atom": 65, "magnetic_order": "none"}, "notes_on_the_results": {"notes": ["HSE06 puts the valence top at Γ, so the holes' masses may differ from these."]}, "run_times": {"this_property": ["r²SCAN single point with band energies, 5 runs (16 atoms, 40 k-points): from 14 s (bands at 50 k-points) to 33 s (bands at 320 k-points) on 16 vCPUs (Intel Xeon), summing to 1.8 min.", "r²SCAN single point with band energies (16 atoms, 40 k-points, bands at 27 k-points): 28 s on 4 vCPUs (Intel Xeon).", "BoltzTraP2, band interpolation and Boltzmann transport (16 atoms, 10 bands, 389 irreducible k-points): 20 s on 4 vCPUs (AMD EPYC).", "Together these used 32 vCPU-minutes."]}}